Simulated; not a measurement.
{"formula": "Ce2MnN3", "space_group": "Immm", "property": "orbital make-up of the electronic states", "method": {"name": "r²SCAN, with Löwdin's projections of the states", "program": "our DFT code", "known_error": "In our tests on 61 crystals, our DFT code and VASP agreed within 0.05 eV on a centre and 1 point on a share nine times in ten, but another choice of orbitals often changes a share by 10 to 60% of itself, and typically moves a centre by 0.1 eV, or by 0.3 for an early metal's d and 0.7 for a metal's p."}, "notes": ["Our DFT code projects the states on free atoms' orbitals, made orthogonal by Löwdin's method, and our own script averages over energy, so counts and shares are approximate.", "A shell's centre is the mean energy of the middle 80% of its filled states, over all its element's atoms, and its marks are the means around their 10% and 90% points. Its count includes its share of the bonds, so a formally empty shell has one too.", "What a shell has below the lowest energy that is counted, as in the 2s bands of N, O and F, is left out, so its count can be short.", "Energies are from the Fermi level, and states are counted down to −12 eV. A shell may have gaps between its marks, so its centre is a mean and needn't be a level. Weight in a distant band can pull a mark far out, and the centre too.", "Densities of states are of both spins, and are converged to about 5%, except beside narrow peaks and in dips. Those at the Fermi level are averaged over about 0.1 eV, so beside a steep edge they take in its tail.", "The rest of the states lies in shells that aren't named, such as most elements' outer s, or in no orbital, as between the atoms. Most metals' empty p shells aren't projected on, so their neighbours' counts and shares take in part of that weight.", "The d shell of Ce is wide enough to take in part of the neighbours' states, so its weight in the filled states and at the Fermi level can be too high.", "These states are calculated without spin–orbit coupling, which would split Ce 4f.", "The remaining notes are on the crystal's structure and ground state.", "r²SCAN leaves the 4f electron of trivalent Ce at the Fermi level, which can make an insulator a metal. A partly filled 4f shell has several states in r²SCAN, and a calculation can end in one that is up to 0.1 eV per atom above the lowest.", "r²SCAN can give a metal moments that are too large, or that the real one lacks, and can choose the wrong order."], "values": {"filled_shells": {"Ce 5d": {"electrons_per_atom": 1.7, "centre_eV": -3.35, "lower_mark_eV": -5.1, "upper_mark_eV": -1.2}, "Ce 4f": {"electrons_per_atom": 1.0, "centre_eV": -1.26, "lower_mark_eV": -3.6, "upper_mark_eV": 0.0}, "Mn 3d": {"electrons_per_atom": 5.2, "centre_eV": -3.3, "lower_mark_eV": -5.4, "upper_mark_eV": -1.5}, "N 2p": {"electrons_per_atom": 4.0, "centre_eV": -3.49, "lower_mark_eV": -5.4, "upper_mark_eV": -1.8}}, "states_at_the_fermi_level_per_eV_per_atom": 0.7, "mean_states_per_eV_per_atom_in_ranges_from_the_fermi_level": {"−1.5 to 0 eV": 0.25, "−0.3 to 0 eV": 0.51, "0 to 0.3 eV": 0.6, "0 to 1.5 eV": 2.88}, "shares_at_the_fermi_level_percent": {"Ce 4f": 83, "Ce 5d": 7, "Mn 3d": 7, "N 2p": 2, "the rest": 2}, "states_at_the_fermi_level_per_eV_per_atom_of_its_element": {"Ce 5d": 0.15, "Ce 4f": 1.74, "Mn 3d": 0.27, "N 2p": 0.023}}, "structure": {"cell": {"a": 3.492, "b": 3.786, "c": 12.468}, "sites": [["Ce", "4i", 0, 0, 0.353], ["Mn", "2a", 0, 0, 0], ["N", "2d", 0.5, 0, 0.5], ["N", "4i", 0, 0, 0.1628]], "relaxed_in": "r²SCAN", "starting_structure": "a measured one from the Crystallography Open Database"}, "ground_state": {"method": "r²SCAN", "program": "our DFT code", "energy_above_hull_meV_per_atom": 0, "magnetic_order": "antiferromagnetic"}, "notes_on_the_results": {"notes": ["Within 1.5 eV of the Fermi level the density of states, per eV and atom and averaged over about 0.1 eV, is highest (4.85) at +0.80 eV. It stays above half of that from +0.48 to +1.43 eV. Within 1.5 eV of the Fermi level it is lowest (0.083) at −0.90 eV."]}, "run_times": {"this_property": ["Our DFT code, r²SCAN single point with density of states (12 atoms, 605 k-points, 3,600-point k-mesh for the density of states, spin-polarised): 88 s on 16 vCPUs (AMD EPYC)."]}}